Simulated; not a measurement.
{"formula": "Ca2YAg2", "space_group": "P4/mbm", "property": "orbital make-up of the electronic states", "method": {"name": "r²SCAN, with Löwdin's projections of the states", "program": "our DFT code", "known_error": "In our tests on 61 crystals, our DFT code and VASP agreed within 0.05 eV on a centre and 1 point on a share nine times in ten, but another choice of orbitals often changes a share by 10 to 60% of itself, and typically moves a centre by 0.1 eV, or by 0.3 for an early metal's d and 0.7 for a metal's p."}, "notes": ["Our DFT code projects the states on free atoms' orbitals, made orthogonal by Löwdin's method, and our own script averages over energy, so counts and shares are approximate.", "A shell's centre is the mean energy of the middle 80% of its filled states, over all its element's atoms, and its marks are the means around their 10% and 90% points. Its count includes its share of the bonds, so a formally empty shell has one too.", "Energies are from the Fermi level, and states are counted down to −12 eV, or −17 for Y 4d. A shell may have gaps between its marks, so its centre is a mean and needn't be a level. Weight in a distant band can pull a mark far out, and the centre too.", "Densities of states are of both spins, and are converged to about 5%, except beside narrow peaks and in dips. Those at the Fermi level are averaged over about 0.1 eV, so beside a steep edge they take in its tail.", "The rest of the states lies in shells that aren't named, such as most elements' outer s, or in no orbital, as between the atoms. Most metals' empty p shells aren't projected on, so their neighbours' counts and shares take in part of that weight.", "The empty d shell of Ca is projected on for the shares, and not for the counts.", "The d shells of Ca and Y are wide enough to take in part of the neighbours' states, so their weight in the filled states and at the Fermi level can be too high."], "structure": {"cell": {"a": 7.889, "c": 4.461}, "sites": [["Ca", "4g", 0.1678, 0.6678, 0], ["Y", "2b", 0, 0, 0.5], ["Ag", "4h", 0.3724, 0.8724, 0.5]], "relaxed_in": "r²SCAN", "starting_structure": "a calculated one from the Alexandria database"}, "values": {"filled_shells": {"Y 4d": {"electrons_per_atom": 2.3, "centre_eV": -1.13, "lower_mark_eV": -4.1, "upper_mark_eV": -0.2}, "Ag 4d": {"electrons_per_atom": 9.8, "centre_eV": -5.15, "lower_mark_eV": -5.6, "upper_mark_eV": -4.7}}, "states_at_the_fermi_level_per_eV_per_atom": 0.53, "mean_states_per_eV_per_atom_in_ranges_from_the_fermi_level": {"−1.5 to 0 eV": 0.54, "−0.3 to 0 eV": 0.7, "0 to 0.3 eV": 0.54, "0 to 1.5 eV": 1.01}, "shares_at_the_fermi_level_percent": {"Y 4d": 40, "Ca 3d": 24, "Ag 4d": 2, "the rest": 34}, "states_at_the_fermi_level_per_eV_per_atom_of_its_element": {"Ca 3d": 0.32, "Y 4d": 1.06, "Ag 4d": 0.025}}, "ground_state": {"method": "r²SCAN", "program": "our DFT code", "energy_above_hull_meV_per_atom": 47, "magnetic_order": "none"}, "notes_on_the_results": {"notes": ["Within 1.5 eV of the Fermi level the density of states, per eV and atom and averaged over about 0.1 eV, is highest (1.35) at +0.70 eV. Within 1.5 eV of the Fermi level it is lowest (0.29) at −1.00 eV."]}, "run_times": {"this_property": ["Our DFT code, r²SCAN single point with density of states, 2 runs (10 atoms, 200 k-points, 1,215-point k-mesh for the density of states): 18 to 19 s each on 16 vCPUs (AMD EPYC).", "Of these, the runs added for the analysis of the shells (methods run: r²SCAN) used 5.1 vCPU-minutes.", "Of these, the runs added for the analysis of the Fermi level (methods run: r²SCAN) used 4.8 vCPU-minutes.", "A calculation may also rest on runs that weren't added for it."]}}